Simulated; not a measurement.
{"formula": "BaSi2O4(OH)2·2H2O", "space_group": "P2_1/c", "property": "surface energy and band edges", "of": {"face": "(0 1 0)", "termination": "H (out of OH), with O at 0.39 Å, H at 1.11 Å, O (out of OH) at 1.45 Å and H at 1.59 Å beneath it as cut"}, "method": {"name": "r²SCAN on a slab, with HSE06 for the band edges that are marked so", "program": "dft", "known_error": "In our tests on ten faces, ionisation energies were on average 0.4 eV off in HSE06 and 0.8 in r²SCAN, and up to 1.1 and 1.7 too low (MgO), and seven faces' affinities 0.3 and 0.4 eV off on average, and up to 0.9 and 1.2; the surface energy is untested."}, "notes": ["The band edges are the crystal's own, and leave out the face's states in the gap.", "The cut isn't flat, but goes round some atoms.", "The cut breaks 9.1 Ba–O (2.76 to 3.25 Å) bonds per nm², besides 6.0 H···O (1.69 to 1.92 Å) hydrogen bonds, for the two new faces together.", "The slab is bare and stoichiometric. A learned potential (PET-OMat) chose its cut and starting positions, from which r²SCAN relaxed it, with its middle held. A reconstruction may have been missed.", "The remaining notes are on the crystal's structure and ground state.", "The gap in r²SCAN is typically 20 to 30% too narrow, by our tests."], "caution": "Some of these results are doubtful; see the notes after them.", "values": {"surface_energy_J_per_m2": 0.34, "ionisation_energy_eV": 6.94, "electron_affinity_eV": 1.07, "ionisation_energy_hse06_eV": 7.76, "electron_affinity_hse06_eV": 0.74, "gap_at_face_eV": 5.53, "filled_surface_states_above_valence_top_eV": 0.17, "empty_surface_states_below_conduction_bottom_eV": 0.17, "tensile_surface_stress_averaged_over_directions_N_per_m": 0.6, "outer_atoms_move_out_from_slab_middle_A": {"H": 0.05}}, "structure": {"cell": {"a": 7.859, "b": 10.577, "c": 8.447, "beta": 94.83}, "sites": [["Ba", "4e", 0.2042, 0.1487, 0.1237], ["H", "4e", 0.0036, 0.6113, 0.0464], ["H", "4e", 0.0677, 0.6383, 0.726], ["H", "4e", 0.1142, 0.0833, 0.8024], ["H", "4e", 0.1681, 0.0379, 0.4949], ["H", "4e", 0.182, 0.6705, 0.2367], ["H", "4e", 0.415, 0.5672, 0.1593], ["Si", "4e", 0.299, 0.7451, 0.9683], ["Si", "4e", 0.4904, 0.1165, 0.7735], ["O", "4e", 0.0053, 0.5697, 0.671], ["O", "4e", 0.1212, 0.1194, 0.4577], ["O", "4e", 0.1441, 0.7098, 0.3374], ["O", "4e", 0.2341, 0.6286, 0.0684], ["O", "4e", 0.306, 0.1508, 0.8214], ["O", "4e", 0.3564, 0.634, 0.5827], ["O", "4e", 0.4659, 0.7107, 0.8731], ["O", "4e", 0.4827, 0.0302, 0.2807]], "relaxed_in": "r²SCAN", "starting_structure": "a measured one from the Crystallography Open Database", "slab": {"atoms": 136, "thickness_A": 21.2, "surface_cell": {"a": 7.86, "b": 8.45, "gamma": 94.8}}}, "ground_state": {"method": "r²SCAN", "program": "dft", "energy_above_hull_meV_per_atom": 0, "magnetic_order": "none"}, "notes_on_the_results": {"notes": ["Relaxing forms new H–O bonds of 1.03 Å.", "It moves H atoms by up to 1.5 Å, so the values are of a face that has rearranged, and may no longer end as it was cut.", "The lowest of the face's empty states lies only 1.24 eV under the vacuum level, and so may reach well outside the face.", "Another cut of this face gives 0.32 J/m²."]}, "run_times": {"this_property": ["The learned potential PET-OMat, first guess at the structure, which DFT may not use (68 atoms): 15 s on 4 vCPUs (Intel Xeon).", "The learned potential PET-OMat, screening and relaxations of candidate slabs, 5 runs: from 7 s (at most 128 atoms) to 20 min (at most 200 atoms, 7 faces) on 16 vCPUs (AMD EPYC), summing to 33 min.", "r²SCAN relaxation in a fixed cell, 10 runs (cell with vacuum): from 40 s (136 atoms, 6 k-points, 12 steps) to 3.8 min (204 atoms, 6 k-points, 8 steps) on 16 vCPUs, summing to 17 min.", "r²SCAN single point, 18 runs: from 5 s (68 atoms, 3×3×3 k-mesh) to 2.1 min (204 atoms, 6 k-points, cell with vacuum) on 16 vCPUs, summing to 12 min.", "r²SCAN single point with band energies, 7 runs: from 5 s (68 atoms, 8 k-points, bands at 1 k-point) to 5.3 min (204 atoms, 6 k-points, bands at 14 k-points, cell with vacuum) on 16 vCPUs, summing to 17 min.", "HSE06 single point (68 atoms, 8 k-points): 28 s on 32 vCPUs (Intel Xeon).", "HSE06 single point, 5 runs (4 k-points, cell with vacuum): from 74 s (68 atoms) to 4.6 min (136 atoms) on 16 vCPUs, summing to 10 min.", "Together these used 24 vCPU-hours.", "These runs were for 5 cuts of its faces together."]}}